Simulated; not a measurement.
{"material": "amorphous SiO₂/largely crystalline HfO₂ with an oxide layer of 50% Gd and 50% Sm, at 3.6×10¹⁴ cations/cm²", "family": "thinner and thicker dipole layers between amorphous silica and largely crystalline hafnia", "design": {"dopant": "Sm", "codopant": "Gd", "share": 50, "cations": 4}, "added_cations_1e14_per_cm2": {"Gd": 1.81, "Sm": 1.81}, "method": "Learned potentials made this structure. NEP89 quenched the two films, and PET-MAD relaxed them, and then, with every mass set to 25 u, melted the middle of the stack at 5000 K, held it at 3200 K for 4.5 ps, cooled it to 1400 K in 9 ps and then to 100 K, and relaxed it. r²SCAN in VASP at 420 eV (PAW, Γ point, dipole correction) then relaxed it for up to 12 steps, towards 0.12 eV/Å. Atoms tagged 0 stayed where the potentials put them, and those tagged 2 moved as one body. A threshold shift is the vacuum step of a blank, which is the same stack with a layer of HfO₂, less this stack's. The learned potential is poor for open 4f shells, so it melted Y in place of Gd, and only the DFT relaxation tells the two apart. There Gd is trivalent, with its 4f electrons held in the core, so their levels are left out of the gap. The learned potential is poor for open 4f shells, so it melted Y in place of Sm, and only the DFT relaxation tells the two apart. There Sm is trivalent, with its 4f electrons held in the core, so their levels are left out of the gap. Our DFT code has no PAW file of Eu, Gd or Yb with 4f in the core, so VASP calculated these cells. The undoped ones are our DFT code's. The blank's layer has as many cations as this one. What HSE06 adds to the blank is taken from a blank with eight. No cell was tested for whether bonds still join the silica to the hafnia.", "check_against_measurements": "At this dose the method failed its check. With La, Al and Y, mean shifts from the blank were 0.165 V off, where predicting no shift gives 0.166, though the three came out in the measured order. From the stack with no layer, which wasn't the check's zero, they were 0.05 V off. The measured values were interpolated or scaled from other doses, and the other elements and quantities are unchecked at this one. Measured with Gd alone, in other stacks: about −0.35 V from a cap of unknown dose, though +0.11 V without the gate's silicon overlayer (Caraveo-Frescas et al., Applied Physics Letters, 2012). No measured shift was compared for Sm.", "limits": "There is no silicon channel, gate metal or fixed charge, and the layer was put at the interface by hand. The potentials have no explicit long-range electrostatics. PET-MAD's energies favour large dipoles more than r²SCAN's do, so it probably exaggerates differences between layers. The slab's free faces can set its gap. The melt's height is fixed by an assumed volume for each oxide, which the added thickness mostly repeats.", "note": "This is one small glass. Its step scatters from glass to glass by 0.6 to 1.2 V, depending on the layer, so only the mean of many is a prediction. A state's shares are of its weight inside VASP's PAW spheres, and another division would give other shares.", "caution": "Some of these results are doubtful; see the notes after them.", "zero_of_the_shifts": "The blank only adds HfO₂ to HfO₂, which should shift nothing, yet its vacuum step lies 0.21 ± 0.05 V from that of the stack with no layer, for an unknown cause. So the zero of these shifts is unsure by about that much, and those from the blank were mostly more negative than the measured ones.", "threshold_shift_of_all_cells_V": {"mean": -0.301, "standard_error": 0.076, "cells": 128, "mean_from_the_stack_with_no_layer": -0.088}, "r2SCAN": {"vacuum_step_hafnia_less_silica_eV": -2.028, "slab_gap_eV": 3.849, "highest_filled_state_shares": {"O": 0.98, "Si": 0.0, "Hf": 0.0, "Sm": 0.01, "Gd": 0.0}, "lowest_empty_state_shares": {"O": 0.16, "Si": 0.0, "Hf": 0.84, "Sm": 0.0, "Gd": 0.01}, "threshold_shift_V": 0.416, "largest_force_left_eV_per_angstrom": 0.081, "dopants": {"Gd": {"effective_coordination_number": 5.05, "oxygen_bond_angstrom": 2.302, "share_of_its_oxygens_on_Si": 0.64, "share_of_its_oxygens_on_Hf": 0.64}, "Sm": {"effective_coordination_number": 4.8, "oxygen_bond_angstrom": 2.326, "share_of_its_oxygens_on_Si": 0.82, "share_of_its_oxygens_on_Hf": 0.36}}, "Si_O_Si_bridges": 40, "oxygens_on_one_Si": 16, "O_O_bonds": 0}, "structure_from_the_learned_potentials": {"cell_angstrom": [10.5, 10.5, 28.0], "elements": "O O O O O O Si O O O O Si O Si O O O O O O Si Si O O O Si O O Si Si O O Si O O O Si Si O O O Si O Si O Si O O O O O Si Si Si O O Si Si O Si O Si O Si O O O Si O O O Si O Hf Hf O O Hf O Hf Hf O O Hf O O Hf O O O O O Hf Hf Hf O O O O O O Hf O Hf O O O Hf O Hf O Hf Hf Hf O O Hf O O O O O O Hf O O O O O O O O Hf O O O Hf Hf O O Hf Hf O O O Sm Gd O O Gd O O Sm O", "tags": "0111001010010010101010111001010000101100101101000110011100100100110111011222112211222222211111112221222212221112211111212111122211211221212221111111111111", "positions_angstrom": [[5.513, 0.102, 5.624], [9.69, 0.495, 9.818], [10.036, 5.653, 11.997], [5.765, 7.151, 10.681], [1.048, 9.253, 6.387], [4.401, 6.578, 8.512], [4.372, 3.45, 9.766], [0.268, 1.223, 5.582], [2.261, 2.285, 13.579], [9.171, 1.807, 7.569], [7.974, 6.078, 5.454], [2.83, 3.721, 13.003], [6.774, 4.021, 6.433], [9.333, 6.546, 8.196], [7.138, 2.289, 11.704], [2.059, 8.61, 8.701], [1.41, 10.013, 10.908], [5.366, 3.629, 8.514], [9.479, 6.775, 9.781], [2.837, 3.448, 9.074], [4.884, 7.81, 9.479], [8.251, 4.642, 6.233], [4.734, 4.711, 10.775], [4.178, 8.615, 13.573], [4.426, 3.309, 13.461], [6.03, 10.327, 8.638], [4.247, 4.987, 6.47], [6.376, 0.225, 10.143], [10.263, 1.562, 8.721], [2.129, 8.693, 10.306], [8.074, 7.434, 7.641], [4.642, 2.486, 6.215], [9.298, 1.867, 5.949], [9.106, 3.44, 5.511], [9.545, 9.121, 11.854], [2.879, 0.58, 6.123], [5.945, 1.294, 11.316], [5.76, 5.748, 11.488], [4.71, 0.629, 8.097], [7.489, 8.835, 5.528], [9.451, 8.488, 15.394], [4.408, 0.924, 6.507], [1.368, 7.437, 11.016], [0.469, 9.033, 15.406], [7.22, 0.104, 7.584], [5.464, 4.438, 14.104], [5.75, 8.758, 8.4], [9.016, 5.047, 7.622], [2.831, 7.26, 6.567], [2.176, 3.623, 11.516], [10.299, 1.203, 12.237], [1.318, 0.357, 6.503], [1.547, 7.996, 7.293], [1.563, 3.746, 10.01], [5.243, 5.776, 13.11], [1.059, 5.241, 9.779], [7.268, 7.373, 6.208], [4.265, 6.544, 6.89], [5.389, 0.358, 12.562], [5.257, 3.793, 6.902], [1.049, 0.831, 8.04], [5.513, 9.539, 13.565], [5.643, 7.14, 6.248], [7.098, 10.354, 5.972], [4.674, 2.129, 10.657], [3.765, 8.599, 10.392], [0.276, 7.023, 7.576], [10.302, 10.389, 11.226], [5.416, 10.319, 15.074], [0.292, 2.829, 9.603], [8.124, 0.929, 5.31], [0.252, 6.283, 10.72], [2.042, 1.786, 18.643], [0.372, 1.909, 22.259], [0.373, 7.164, 22.257], [5.625, 3.062, 22.68], [2.212, 9.773, 19.056], [5.563, 9.367, 16.921], [9.126, 8.313, 22.682], [9.123, 9.749, 21.153], [0.547, 0.394, 18.66], [6.838, 8.648, 13.452], [2.118, 8.311, 22.683], [7.372, 7.165, 22.262], [7.372, 0.66, 20.672], [3.872, 0.659, 20.67], [2.123, 4.498, 21.16], [5.623, 8.313, 22.69], [9.123, 5.871, 22.631], [3.631, 10.441, 16.939], [6.957, 3.861, 14.232], [9.009, 4.826, 19.094], [2.528, 8.57, 17.385], [0.303, 5.863, 18.577], [7.725, 1.416, 18.391], [5.826, 4.875, 18.924], [7.376, 3.386, 20.866], [3.873, 5.911, 20.675], [0.376, 5.902, 20.678], [1.761, 7.127, 18.322], [0.374, 3.376, 20.868], [3.872, 7.162, 22.262], [5.62, 0.622, 22.627], [2.122, 9.747, 21.152], [1.466, 1.984, 15.934], [0.372, 8.626, 20.859], [2.125, 5.869, 22.632], [5.624, 4.502, 21.156], [4.915, 4.899, 15.56], [4.027, 1.141, 18.587], [9.882, 1.994, 18.1], [5.622, 9.75, 21.158], [9.126, 4.5, 21.159], [5.794, 3.799, 17.261], [0.779, 10.226, 14.425], [9.285, 7.282, 18.333], [0.445, 1.646, 14.042], [6.95, 7.944, 17.537], [2.121, 3.058, 22.688], [10.403, 4.731, 16.794], [3.873, 3.385, 20.871], [1.697, 4.418, 18.844], [1.725, 8.003, 15.504], [0.97, 3.109, 17.47], [4.193, 2.539, 16.898], [9.122, 0.619, 22.626], [3.874, 8.633, 20.873], [0.372, 0.652, 20.674], [5.846, 2.118, 18.733], [7.434, 10.476, 17.046], [7.372, 5.912, 20.678], [2.534, 5.108, 13.711], [8.725, 8.862, 17.28], [9.123, 3.061, 22.685], [5.621, 5.871, 22.63], [7.287, 5.305, 16.826], [7.373, 1.916, 22.255], [7.485, 6.13, 18.598], [7.372, 8.633, 20.871], [2.121, 0.617, 22.624], [3.872, 1.912, 22.256], [8.666, 4.451, 15.594], [9.13, 10.088, 18.958], [7.544, 2.808, 16.959], [8.769, 5.838, 14.334], [3.592, 6.843, 14.56], [8.48, 3.797, 12.445], [5.324, 9.986, 18.834], [9.553, 3.014, 14.381], [3.673, 1.401, 15.159], [4.241, 7.846, 16.627], [0.498, 9.59, 17.02], [8.506, 7.434, 12.798], [7.318, 5.46, 11.701]]}, "structure_after_r2SCAN": {"cell_angstrom": [10.5, 10.5, 28.0], "elements": "O O O O O O Si O O O O Si O Si O O O O O O Si Si O O O Si O O Si Si O O Si O O O Si Si O O O Si O Si O Si O O O O O Si Si Si O O Si Si O Si O Si O Si O O O Si O O O Si O Hf Hf O O Hf O Hf Hf O O Hf O O Hf O O O O O Hf Hf Hf O O O O O O Hf O Hf O O O Hf O Hf O Hf Hf Hf O O Hf O O O O O O Hf O O O O O O O O Hf O O O Hf Hf O O Hf Hf O O O Sm Gd O O Gd O O Sm O", "tags": "0111001010010010101010111001010000101100101101000110011100100100110111011222112211222222211111112221222212221112211111212111122211211221212221111111111111", "positions_angstrom": [[5.513, 0.102, 5.624], [9.676, 0.488, 9.79], [10.07, 5.546, 11.916], [5.762, 7.148, 10.669], [1.048, 9.253, 6.387], [4.401, 6.578, 8.512], [4.352, 3.438, 9.741], [0.268, 1.223, 5.582], [2.123, 2.235, 13.475], [9.171, 1.807, 7.569], [7.974, 6.078, 5.454], [2.693, 3.686, 12.96], [6.774, 4.021, 6.433], [9.333, 6.546, 8.196], [7.073, 2.257, 11.674], [2.059, 8.61, 8.701], [1.39, 10.019, 10.913], [5.366, 3.629, 8.514], [9.471, 6.783, 9.786], [2.837, 3.448, 9.074], [4.878, 7.817, 9.468], [8.251, 4.642, 6.233], [4.662, 4.71, 10.736], [3.994, 8.676, 13.47], [4.298, 3.302, 13.389], [6.03, 10.327, 8.638], [4.247, 4.987, 6.47], [6.34, 0.193, 10.158], [10.263, 1.562, 8.721], [2.119, 8.703, 10.306], [8.074, 7.434, 7.641], [4.642, 2.486, 6.215], [9.298, 1.867, 5.949], [9.106, 3.44, 5.511], [9.518, 9.163, 11.827], [2.879, 0.58, 6.123], [5.872, 1.282, 11.294], [5.707, 5.72, 11.432], [4.71, 0.629, 8.097], [7.489, 8.835, 5.528], [9.233, 8.467, 15.326], [4.408, 0.924, 6.507], [1.361, 7.433, 11.013], [0.242, 9.034, 15.319], [7.22, 0.104, 7.584], [5.352, 4.422, 14.025], [5.75, 8.758, 8.4], [9.016, 5.047, 7.622], [2.831, 7.26, 6.567], [2.088, 3.673, 11.469], [10.227, 1.268, 12.173], [1.318, 0.357, 6.503], [1.547, 7.996, 7.293], [1.535, 3.774, 9.95], [5.163, 5.761, 13.036], [1.076, 5.278, 9.671], [7.268, 7.373, 6.208], [4.265, 6.544, 6.89], [5.263, 0.399, 12.547], [5.257, 3.793, 6.902], [1.049, 0.831, 8.04], [5.365, 9.541, 13.489], [5.643, 7.14, 6.248], [7.098, 10.354, 5.972], [4.619, 2.116, 10.627], [3.758, 8.596, 10.391], [0.276, 7.023, 7.576], [10.283, 10.419, 11.204], [5.288, 10.273, 15.019], [0.258, 2.855, 9.576], [8.124, 0.929, 5.31], [0.271, 6.262, 10.679], [1.853, 1.837, 18.516], [0.15, 1.988, 22.112], [0.15, 7.242, 22.11], [5.403, 3.141, 22.533], [1.986, 9.838, 18.923], [5.37, 9.377, 16.868], [8.904, 8.392, 22.535], [8.901, 9.828, 21.006], [0.337, 0.461, 18.522], [6.676, 8.644, 13.36], [1.895, 8.39, 22.536], [7.15, 7.244, 22.115], [7.15, 0.738, 20.525], [3.649, 0.738, 20.523], [1.9, 4.577, 21.013], [5.401, 8.392, 22.542], [8.901, 5.95, 22.484], [3.461, 10.458, 16.851], [6.829, 3.83, 14.171], [8.796, 4.875, 18.969], [2.314, 8.615, 17.288], [0.08, 5.9, 18.436], [7.529, 1.448, 18.275], [5.629, 4.919, 18.799], [7.154, 3.464, 20.719], [3.65, 5.99, 20.528], [0.153, 5.981, 20.53], [1.519, 7.179, 18.197], [0.152, 3.455, 20.721], [3.65, 7.24, 22.114], [5.397, 0.7, 22.48], [1.899, 9.825, 21.005], [1.32, 1.964, 15.848], [0.15, 8.705, 20.712], [1.903, 5.948, 22.485], [5.402, 4.581, 21.009], [4.776, 4.889, 15.473], [3.823, 1.196, 18.462], [9.708, 2.053, 17.953], [5.4, 9.829, 21.011], [8.904, 4.579, 21.012], [5.623, 3.816, 17.159], [0.537, 10.222, 14.33], [9.075, 7.324, 18.227], [0.311, 1.646, 14.007], [6.75, 7.968, 17.443], [1.898, 3.137, 22.541], [10.224, 4.76, 16.688], [3.651, 3.463, 20.724], [1.478, 4.471, 18.734], [1.522, 8.04, 15.43], [0.814, 3.156, 17.336], [4.022, 2.554, 16.787], [8.899, 0.698, 22.479], [3.651, 8.712, 20.726], [0.15, 0.731, 20.527], [5.661, 2.153, 18.615], [7.225, 10.493, 16.968], [7.149, 5.991, 20.531], [2.339, 5.014, 13.749], [8.523, 8.901, 17.188], [8.901, 3.14, 22.538], [5.398, 5.95, 22.483], [7.116, 5.313, 16.712], [7.151, 1.994, 22.108], [7.281, 6.167, 18.46], [7.149, 8.712, 20.724], [1.899, 0.695, 22.477], [3.649, 1.99, 22.109], [8.495, 4.437, 15.487], [8.932, 10.15, 18.838], [7.353, 2.817, 16.847], [8.659, 5.771, 14.193], [3.42, 6.842, 14.495], [8.492, 3.736, 12.334], [5.12, 10.037, 18.757], [9.418, 2.981, 14.358], [3.572, 1.376, 15.02], [4.036, 7.875, 16.591], [0.268, 9.634, 16.912], [8.368, 7.416, 12.621], [7.256, 5.38, 11.61]]}, "notes_on_the_results": {"known_limit": "Where our DFT code holds a lanthanide's 4f shell in the core, it uses pslibrary's PAW files with an added f projector. That projector was set by agreement with VASP, so a repeat in VASP isn't wholly independent. "}, "run_times": ["melt and quench of 2 cells with the learned potential PET-MAD, 64 runs (154 atoms): 2,703 to 4,880 s each on 4 vCPUs (AMD EPYC).", "r²SCAN relaxation in VASP, 128 runs (154 atoms): 825 to 3,685 s each on 16 vCPUs (AMD EPYC, Intel Xeon).", "HSE06 single point in VASP, 4 runs (154 atoms): 1,452 to 1,565 s each on 16 vCPUs (AMD EPYC)."]}